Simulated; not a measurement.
{"formula": "CaCoIrSi2", "space_group": "I-4m2", "property": "relaxed structure and formation energy", "method": {"name": "r²SCAN", "program": "dft", "known_error": "On alloys and other crystals with few anions or none in our tests, it missed measured formation enthalpies by 0.05 eV per atom and volumes by 1.5% on average. Its competing phases and elements may have used any of our builds. Put on one zero, their energies agreed within 0.13 meV per atom in nine of ten, but about one magnetic run in fifty ended in another state."}, "notes": ["A learned potential took the relaxation's first steps, and DFT finished it. No distortion of lower symmetry was looked for, except any that an order of spins or orbitals brings, so the crystal may be unstable against one.", "The values with spin–orbit coupling rest on a further run, with no atom moved. All the others leave it out.", "The hull is built from a list of measured and predicted phases of these elements, in the same method. Most of those were relaxed by a learned potential and then loosely by DFT, which in a few left the potential's cell as it was.", "In our tests the cohesive energies of 22 transition metals missed by 0.4 eV per atom on average, and a compound carries its elements' errors in proportion.", "The states at the Fermi level are averaged over about 0.1 eV.", "Our list of phases has no other structure of this formula, so none was compared.", "r²SCAN puts the magnetic metals Cr, Fe and Co too low in energy beside many of their compounds, so one that has been made can seem unstable, most of all where that element is among its competing phases. In our tests, the formation energies of CoSb, Co₂P, Zr₂Co, HfCo₂, FeGe, FeSi and Cr₃Si lay about 0.1 to 0.2 eV per atom above measured ones, but those of Pt's alloys with Cr or Fe (CrPt₃, FePt, FePt₃ and Fe₃Pt) lay about as far below."], "structure": {"cell": {"a": 3.979, "c": 9.986}, "sites": [["Ca", "2a", 0, 0, 0], ["Co", "2c", 0, 0.5, 0.25], ["Ir", "2d", 0, 0.5, 0.75], ["Si", "4e", 0, 0, 0.3717]], "relaxed_in": "r²SCAN", "before_relaxation": {"source": "a calculated one from the Open Quantum Materials Database", "space_group": "I-4m2", "cell": {"a": 4.002, "c": 10.01}, "sites": [["Ca", "2a", 0, 0, 0], ["Co", "2c", 0, 0.5, 0.25], ["Ir", "2d", 0, 0.5, 0.75], ["Si", "4e", 0, 0, 0.3731]]}}, "values": {"formation_energy_eV_per_atom": -0.785, "energy_above_hull_meV_per_atom": 0, "cohesive_energy_eV_per_atom": 5.44, "band_gap_eV": 0.0, "states_at_fermi_level_per_eV_per_atom": 0.3, "unenhanced_sommerfeld_coefficient_mJ_per_K2_per_mol_of_atoms": 0.7, "density_g_per_cm3": 7.3, "volume_Å3_per_atom": 15.81, "magnetic_order": "none", "formation_energy_with_spin_orbit_eV_per_atom": -0.778, "band_gap_with_spin_orbit_eV": 0.0, "states_at_fermi_level_with_spin_orbit_per_eV_per_atom": 0.3, "dimensions_of_bonding": 3, "is_polar": false, "nearest_neighbours_Å": {"Co–Si": 2.33, "Ir–Si": 2.33, "Ca–Si": 3.09}, "neighbours": {"Ca": "8 Si at 3.09 Å, 4 Co at 3.19 Å and 4 Ir at 3.19 Å", "Co": "4 Si at 2.33 Å, 4 Ir at 2.81 Å and 4 Ca at 3.19 Å", "Ir": "4 Si at 2.33 Å, 4 Co at 2.81 Å and 4 Ca at 3.19 Å", "Si": "2 Co at 2.33 Å, 2 Ir at 2.33 Å, 1 Si at 2.56 Å and 4 Ca at 3.09 Å"}, "shortest_distances_of_other_pairs_Å": {"Ca–Ca": 3.98, "Co–Co": 3.98, "Ir–Ir": 3.98}, "lowest_mixture_of_other_formulas": [{"formula": "CaCo2Si2", "space_group": "I4/mmm", "share_of_atoms": 0.5, "formation_energy_eV_per_atom": -0.547, "structure_is_from": "the Materials Project"}, {"formula": "CaIr2Si2", "space_group": "I4/mmm", "share_of_atoms": 0.5, "formation_energy_eV_per_atom": -1.022, "structure_is_by_analogy": true}], "energy_above_that_mixture_meV_per_atom": 0}, "notes_on_the_results": {"notes": ["The formation energy is relative to fcc Ca, ferromagnetic fcc Co (lower in r²SCAN than its usual form), fcc Ir and diamond Si.", "The relaxed crystal is itself among the listed phases, one from OQMD.", "No lower state came from starting with parallel or opposed spins.", "Its electrons could fill whole bands, but these overlap the next by at least 1.98 eV."]}, "run_times": {"relaxation_and_ground_state": ["The learned potential PET-OMat, first guess at the structure, which DFT may not use (5 atoms): 8 s on 4 vCPUs (Intel Xeon).", "r²SCAN single point, 10 runs: from 5 s (5 atoms, 392 k-points, light settings) to 18 s (10 atoms, 200 k-points, spin-polarised, light settings) on 4 vCPUs, summing to 95 s.", "r²SCAN single point (10 atoms, 288 k-points, spin-polarised, light settings): 11 s on 16 vCPUs (AMD EPYC).", "r²SCAN relaxation (5 atoms, 512 k-points, 6 steps): 13 s on 4 vCPUs (AMD EPYC).", "r²SCAN single point with band energies (5 atoms, 576 k-points, bands at 284 k-points): 11 s on 4 vCPUs (AMD EPYC).", "r²SCAN single point with density of states (5 atoms, 243 k-points, 1,944-point k-mesh for the density of states): 9 s on 4 vCPUs (AMD EPYC).", "r²SCAN+SOC single point with density of states (5 atoms, 243 k-points, 1,944-point k-mesh for the density of states): 10 s on 16 vCPUs (AMD EPYC).", "Together these used 15 vCPU-minutes."]}}